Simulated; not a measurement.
{"material": "amorphous Sb₁₅Si₁₅Se₇₀", "family": "infrared chalcogenide glasses", "design": {"base": "Se", "second": "Si", "second_percent": 15, "third": "Sb", "third_percent": 15, "fourth": null, "fourth_percent": 0}, "nominal_atomic_percent": {"Sb": 15.0, "Se": 70.0, "Si": 15.0}, "method": "One cell of this glass, which learned potentials quenched from the melt and DFT then relaxed. One cell's values scatter about the glass's. The melts were cooled under a load, which was chosen to bring six trial glasses near their measured densities. So fast a quench leaves more disorder than a real glass has, and the composition may really crystallise or unmix. VASP then calculated the cells in r²SCAN+rVV10 at one k-point, without spin. A cell counts as relaxed if no force is over 0.15 eV/Å. A learned potential proposes how the ions follow a strain or a field, and directions in which it slides are pinned. That can leave one cell's modulus a fifth too high. The moduli are Voigt's averages, an upper bound. Neighbours are counted within 0.4 Å of the sum of their covalent radii but not across four-membered rings, and their means are over the atoms. The mean bond length averages each kind of bond's median. The formation energy is from the elements' crystals and molecules, whose runs had their own cutoff and k-meshes, with no correction. The electrons' responses are plain r²SCAN's. The spectrum is of independent electrons on a finer mesh, with the empty bands raised by HSE06's shift. Tauc's line is fitted where α is 100,000 to 400,000 per cm. The index is at 1550 nm, from that spectrum alone. The index leaves out the defects' absorption, below the Tauc gap or under 0.25 eV in r²SCAN. A nearly gapless cell's index can be a fifth from the others'.", "check_against_measurements": {"summary": "Against measurements on chalcogenide films and glasses, this method's mean error, and its root-mean-square error in a change, were: density 3% low and 4% (32 cases, and 1 with no value); Young's modulus 14% low and 20% (32 cases); index 7% high and 11% (18 cases); dielectric constant κ 4% high and 24% (8 cases, and 2 with no value); Tauc gap 22% low and 29% (27 cases). Over amorphous materials of all sorts, they were 1% high and 2% for 50 bond lengths, and 1% high and 13% for 53 coordination numbers. Between like materials the Tauc gap did no better than predicting no change. There were too few cases to judge dielectric constant κ. No formation energy or thermal conductivity was compared.", "properties": {"density": {"bar": "met", "least_change_taken_as_resolved": "10%"}, "Young's modulus": {"bar": "missed, with an error in a change of 20%, against a bar of 13% and 44% for predicting no change", "least_change_taken_as_resolved": "22%"}, "refractive index": {"bar": "missed, with an error in a change of 11%, against a bar of 3.5% and 22% for predicting no change", "least_change_taken_as_resolved": "13%"}, "mean bond length": {"bar": "missed, with an error in a change of 2.7% among films, against a bar of 2% and 22% for predicting no change", "least_change_taken_as_resolved": "4%"}, "mean coordination number": {"bar": "missed, with an error in a change of 13% (15% among films), against a bar of 10% and 69% for predicting no change", "least_change_taken_as_resolved": "17%"}}, "failed": {"Tauc gap, between like materials": "an error in a change of 29%, against a bar of 9% and 24% for predicting no change"}}, "atoms_in_the_cell": {"Sb": 14, "Se": 68, "Si": 15}, "density_g_per_cm3": 4.171, "youngs_modulus_gpa": 15.924, "mean_coordination": 2.495, "mean_bond_length_angstrom": 2.434, "formation_energy_ev_per_atom": -0.235, "bulk_modulus_gpa": 11.438, "shear_modulus_gpa": 6.28, "failures": [], "structure_from_the_learned_potential": {"cubic_cell_side_angstrom": 14.323, "positions_angstrom": {"Sb": [[1.456, 11.967, 4.553], [2.747, 4.786, 11.857], [5.259, 11.415, 2.112], [11.563, 13.722, 7.1], [8.478, 5.663, 1.54], [5.241, 12.627, 6.052], [13.5, 0.694, 0.278], [14.301, 8.874, 10.923], [10.448, 8.366, 4.687], [13.294, 14.201, 10.735], [12.178, 5.399, 14.052], [8.579, 3.711, 6.859], [8.372, 11.621, 7.585], [5.061, 1.035, 3.433]], "Se": [[0.36, 8.518, 3.254], [3.451, 7.282, 3.795], [11.566, 10.541, 3.82], [7.133, 2.614, 3.836], [6.315, 4.493, 2.657], [12.843, 0.122, 4.871], [7.039, 9.528, 5.434], [4.239, 5.471, 9.766], [0.577, 4.643, 3.184], [14.23, 6.949, 0.409], [4.094, 9.19, 0.726], [11.254, 8.642, 8.794], [0.664, 14.012, 12.712], [1.309, 0.745, 2.087], [4.644, 13.076, 9.82], [12.945, 3.643, 5.951], [9.104, 3.736, 14.261], [5.386, 2.313, 9.158], [7.672, 0.616, 11.269], [10.428, 4.955, 8.255], [5.877, 12.877, 14.304], [10.031, 12.253, 9.559], [3.613, 3.965, 4.954], [7.663, 10.395, 1.869], [2.6, 2.245, 11.495], [4.784, 10.08, 13.063], [7.918, 4.495, 10.841], [2.499, 13.23, 1.362], [0.72, 5.576, 10.353], [1.157, 14.213, 9.102], [9.771, 1.595, 5.842], [0.291, 9.706, 5.234], [9.478, 11.655, 13.248], [13.34, 2.474, 10.377], [6.659, 13.34, 3.902], [2.201, 11.265, 12.39], [10.544, 7.635, 0.141], [11.668, 4.856, 2.357], [7.525, 14.254, 7.56], [10.269, 7.714, 12.131], [12.457, 12.714, 1.024], [12.521, 9.107, 2.233], [0.078, 3.617, 13.748], [12.507, 7.136, 5.7], [5.781, 6.212, 6.695], [11.51, 2.493, 2.529], [6.82, 6.562, 13.987], [1.939, 6.696, 7.0], [2.056, 10.843, 10.169], [1.282, 11.293, 2.069], [13.176, 11.658, 7.616], [9.453, 5.146, 4.878], [9.002, 14.071, 1.42], [4.192, 9.487, 7.932], [1.078, 9.366, 13.305], [9.862, 12.425, 5.607], [12.351, 6.913, 11.421], [3.257, 4.974, 0.981], [3.73, 10.802, 4.82], [9.597, 8.97, 7.112], [11.173, 0.748, 12.823], [3.872, 0.506, 5.713], [12.627, 10.814, 11.325], [6.224, 11.428, 10.519], [4.36, 8.254, 11.579], [5.552, 3.147, 13.013], [1.892, 3.126, 7.848], [7.251, 8.287, 9.16]], "Si": [[2.781, 5.162, 3.199], [6.107, 8.459, 7.141], [7.996, 12.223, 0.551], [5.382, 9.372, 9.837], [11.337, 5.263, 6.189], [6.612, 2.633, 11.044], [11.75, 2.108, 4.809], [11.773, 10.837, 9.207], [7.36, 4.589, 13.061], [1.155, 2.045, 9.728], [6.349, 0.268, 9.434], [10.611, 13.406, 14.233], [3.747, 6.12, 5.723], [2.239, 5.206, 8.701], [0.954, 4.976, 0.962]]}}, "structure_relaxed_by_dft": {"cubic_cell_side_angstrom": 14.398, "positions_angstrom": {"Sb": [[1.371, 12.005, 4.519], [3.129, 4.875, 11.858], [5.463, 11.174, 2.313], [11.601, 13.768, 7.156], [8.365, 5.696, 1.536], [5.141, 12.72, 6.142], [13.698, 0.706, 0.266], [14.369, 8.86, 10.924], [10.542, 8.474, 4.571], [13.439, 14.36, 10.772], [12.015, 5.254, 14.085], [8.603, 3.754, 6.829], [8.467, 11.549, 7.647], [5.158, 0.953, 3.403]], "Se": [[0.277, 8.693, 3.042], [3.288, 7.271, 3.686], [11.583, 10.687, 3.746], [7.116, 2.667, 3.863], [6.226, 4.434, 2.543], [12.883, 0.113, 4.918], [6.969, 9.895, 5.521], [4.429, 5.519, 9.658], [0.485, 4.569, 3.287], [14.331, 6.555, 0.136], [4.298, 8.966, 0.814], [11.312, 8.681, 8.78], [0.73, 14.127, 12.792], [1.126, 0.798, 2.225], [4.752, 13.258, 10.011], [12.924, 3.647, 5.959], [9.064, 3.732, 14.378], [5.493, 2.301, 9.105], [7.905, 0.71, 11.159], [10.433, 5.052, 8.202], [5.894, 12.81, 0.25], [10.139, 12.305, 9.622], [3.649, 4.055, 5.048], [7.938, 10.39, 1.926], [2.654, 2.368, 11.51], [4.825, 10.038, 13.266], [8.038, 4.552, 10.868], [2.448, 13.458, 1.493], [0.979, 5.745, 10.527], [1.155, 0.031, 9.193], [9.766, 1.612, 5.804], [0.196, 9.714, 5.104], [9.58, 11.965, 13.397], [13.377, 2.556, 10.458], [6.657, 13.28, 4.014], [2.19, 11.178, 12.68], [10.608, 7.524, 0.018], [11.612, 4.794, 2.3], [7.566, 14.2, 7.51], [10.406, 7.697, 12.045], [12.574, 12.919, 1.201], [12.44, 9.223, 2.108], [14.273, 3.271, 13.953], [12.558, 7.141, 5.583], [5.826, 6.504, 6.483], [11.613, 2.411, 2.503], [6.795, 6.558, 13.964], [1.99, 6.857, 7.054], [2.154, 11.078, 10.449], [1.374, 11.343, 2.011], [13.271, 11.743, 7.706], [9.441, 5.177, 4.825], [9.04, 14.168, 1.66], [4.154, 9.685, 8.083], [1.034, 9.19, 13.355], [9.94, 12.431, 5.669], [12.486, 6.878, 11.362], [3.159, 4.62, 1.059], [3.609, 10.873, 4.975], [9.682, 8.98, 7.082], [11.411, 0.991, 13.283], [3.831, 0.556, 5.618], [12.69, 10.778, 11.404], [6.262, 11.557, 10.731], [4.44, 8.342, 11.632], [5.632, 3.106, 12.945], [1.79, 3.302, 7.889], [7.252, 8.424, 9.156]], "Si": [[2.696, 5.092, 3.246], [6.045, 8.698, 7.185], [8.093, 12.307, 0.706], [5.431, 9.547, 9.933], [11.334, 5.314, 6.117], [6.742, 2.67, 10.968], [11.772, 2.087, 4.817], [11.858, 10.872, 9.276], [7.408, 4.593, 13.068], [1.148, 2.225, 9.795], [6.484, 0.259, 9.407], [10.677, 13.615, 0.162], [3.721, 6.261, 5.685], [2.336, 5.353, 8.747], [0.854, 4.681, 1.053]]}}, "run_times": ["melt and quench on a learned NEP in LAMMPS, and an anneal on PET-MAD-S 1.6, 6 runs (97 to 103 atoms): 1,085 to 1,281 s each on 4 vCPUs (AMD EPYC).", "r²SCAN+rVV10 relaxation in VASP, 6 runs (97 to 103 atoms): 387 to 2,423 s each on 16 vCPUs (AMD EPYC, Intel Xeon).", "r²SCAN response to a field in VASP, with no result, 2 runs: 55 to 101 s each on 16 vCPUs (Intel Xeon).", "r²SCAN+rVV10 elastic constants in VASP, 6 runs (97 to 103 atoms): 875 to 1,095 s each on 16 vCPUs (AMD EPYC, Intel Xeon).", "HSE06 levels in VASP, 4 runs (97 to 103 atoms): 191 to 236 s each on 16 vCPUs (AMD EPYC, Intel Xeon).", "r²SCAN optical spectrum in VASP, 4 runs (97 to 103 atoms): 455 to 944 s each on 16 vCPUs (AMD EPYC, Intel Xeon).", "r²SCAN response to a field in VASP, 2 runs (103 atoms): 1,766 to 3,184 s each on 16 vCPUs (AMD EPYC, Intel Xeon).", "r²SCAN+rVV10 force constants in VASP, 2 runs (103 atoms): 407 to 771 s each on 16 vCPUs (AMD EPYC, Intel Xeon)."]}